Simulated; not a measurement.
{"formula": "Cs2CoFeSe4", "space_group": "Fddd", "property": "orbital make-up of the electronic states", "method": {"name": "r²SCAN+rVV10, with Löwdin's projections of the states", "program": "our DFT code", "known_error": "In our tests on 61 crystals, our DFT code and VASP agreed within 0.05 eV on a centre and 1 point on a share nine times in ten, but another choice of orbitals often changes a share by 10 to 60% of itself, and typically moves a centre by 0.1 eV, or by 0.3 for an early metal's d and 0.7 for a metal's p."}, "notes": ["Our DFT code projects the states on free atoms' orbitals, made orthogonal by Löwdin's method, and our own script averages over energy, so counts and shares are approximate.", "A shell's centre is the mean energy of the middle 80% of its filled states, over all its element's atoms, and its marks are the means around their 10% and 90% points. Its count includes its share of the bonds, so a formally empty shell has one too.", "Energies are from the valence-band top, and states are counted down to −12 eV, or −17 for Cs 5p and Se 4p. A shell may have gaps between its marks, so its centre is a mean and needn't be a level. Weight in a distant band can pull a mark far out, and the centre too.", "The shares of the highest filled and the lowest empty state are means over any states that are degenerate with them. Those within 0.3 eV can differ, since a flatter band nearby can outweigh that state.", "The rest of the states lies in shells that aren't named, such as most elements' outer s, or in no orbital, as between the atoms. Most metals' empty p shells aren't projected on, so their neighbours' counts and shares take in part of that weight.", "The empty d shell of Cs isn't projected on, so the other atoms' shares take in part of that weight.", "These states are calculated without spin–orbit coupling, which would split Cs 5p and Se 4p.", "The remaining notes are on the crystal's structure and ground state.", "r²SCAN's large moments can open a gap in a chalcogenide or pnictide of Fe, Co or Ni that is really a metal, as FeSe is, though a real gap may also be over twice as wide.", "r²SCAN+rVV10 can choose the wrong magnetic order, or give one to a crystal that really has none."], "values": {"filled_shells": {"Cs 5p": {"electrons_per_atom": 6.0, "centre_eV": -8.53, "lower_mark_eV": -8.7, "upper_mark_eV": -8.4}, "Co 3d": {"electrons_per_atom": 7.4, "centre_eV": -3.27, "lower_mark_eV": -4.6, "upper_mark_eV": -0.9}, "Fe 3d": {"electrons_per_atom": 6.3, "centre_eV": -3.87, "lower_mark_eV": -4.9, "upper_mark_eV": -1.5}, "Se 4p": {"electrons_per_atom": 4.9, "centre_eV": -2.55, "lower_mark_eV": -4.6, "upper_mark_eV": -0.8}}, "shares_within_0.3_eV_of_the_valence_band_top_percent": {"Se 4p": 46, "Co 3d": 45, "Fe 3d": 6, "the rest": 3}, "shares_within_0.3_eV_of_the_conduction_band_bottom_percent": {"Co 3d": 66, "Se 4p": 28, "Fe 3d": 2, "the rest": 4}, "shares_of_the_highest_filled_state_percent": {"Se 4p": 50, "Co 3d": 41, "Fe 3d": 7, "the rest": 2}, "shares_of_the_lowest_empty_state_percent": {"Co 3d": 74, "Se 4p": 20, "Fe 3d": 2, "the rest": 4}}, "structure": {"origin_choice": 2, "cell": {"a": 5.777, "b": 13.9, "c": 25.027}, "sites": [["Cs", "16g", 0.125, 0.125, 0.4469], ["Co", "8a", 0.125, 0.125, 0.125], ["Fe", "8b", 0.125, 0.125, 0.625], ["Se", "32h", 0.1222, 0.2822, 0.3223]], "relaxed_in": "r²SCAN+rVV10", "starting_structure": "a calculated one from the Alexandria database"}, "ground_state": {"method": "r²SCAN+rVV10", "program": "our DFT code", "energy_above_hull_meV_per_atom": 15, "magnetic_order": "antiferromagnetic"}, "notes_on_the_results": {"notes": ["The highest energy at which Cs 5p holds most of the states is −8.34 eV, and the next band begins 2.90 eV above that."]}, "run_times": {"this_property": ["Our DFT code, r²SCAN+rVV10 single point with density of states, with its SCF unconverged (16 atoms, 6×6×6 k-mesh, 11×11×11 k-mesh for the density of states, spin-polarised): 13 min on 16 vCPUs (Intel Xeon).", "Our DFT code, r²SCAN+rVV10 single point with density of states (16 atoms, 6×6×6 k-mesh, 11×11×11 k-mesh for the density of states, spin-polarised): 22 min on 32 vCPUs (Intel Xeon).", "Together these used 15 vCPU-hours."]}}